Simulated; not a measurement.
{"formula": "Sr4BiSbO", "space_group": "I4mm", "property": "Seebeck coefficient against doping and temperature", "of": {"carriers": "holes"}, "method": {"name": "Boltzmann equation at a constant relaxation time, on r²SCAN's bands with spin–orbit coupling and without rVV10", "program": "The DFT code and BoltzTraP2 26.3.1", "known_error": "In our tests on 18 doped crystals with gaps under 1 eV in r²SCAN, it missed 76 measured coefficients by 24 μV/K in the median, and nine in ten by under 100. Our checks add no k-points between the lines that a note describes, so a value can occasionally be off by several times what they show, above all where many bands cross near an edge, as in a supercell."}, "notes": ["Each mass is that of one parabolic band with as many holes and the same conductivity or Seebeck coefficient.", "The values without an axis are for grains of all orientations side by side.", "While one sign of carrier conducts, the coefficient depends on how the relaxation time changes with energy, and not on its length. The second set of values has scattering in proportion to the density of states, which in doped crystals missed measurements by more, nearly always falling short, and sometimes had the wrong sign.", "The highest power factor is sought among the dopings of 10¹⁷ to 10²¹ per cm³ that give the coefficient the carriers' own sign, and leave the Fermi level within 0.5 eV of the gap.", "Doping only moves the Fermi level in the static crystal's bands, which is crude at 10²¹ per cm³. Phonon drag and polarons are left out, and whether the crystal can be so doped or so heated isn't calculated.", "The remaining notes are on the crystal's structure and ground state.", "Without spin–orbit coupling, the gap in r²SCAN+rVV10 of a compound of Pb, Bi or Po can be far wider than the real one, as it is in PbTe and Bi₂Te₃.", "With spin–orbit coupling a gap in r²SCAN+rVV10 is usually too narrow, so it needn't be nearer the real one than the gap without."], "caution": "Some of these results are doubtful; see the notes after them.", "structure": {"cell": {"a": 4.967, "c": 17.503}, "sites": [["Sr", "2a", 0, 0, 0], ["Sr", "2a", 0, 0, 0.3391], ["Sr", "4b", 0, 0.5, 0.1612], ["Bi", "2a", 0, 0, 0.8021], ["Sb", "2a", 0, 0, 0.5263], ["O", "2a", 0, 0, 0.1493]], "relaxed_in": "r²SCAN+rVV10", "starting_structure": "a calculated one, made by putting other elements into a structure from the Materials Project or the Crystallography Open Database and relaxing it with the learned potential PET-OMat"}, "values": {"net_doping_per_cm3": [1e+18, 1e+19, 1e+20, 1e+21], "seebeck_coefficient_microvolt_per_K": {"300 K": [406, 220, 86, 20], "600 K": [518, 324, 151, 41], "900 K": [561, 384, 199, 64]}, "seebeck_coefficient_with_scattering_by_density_of_states_microvolt_per_K": {"300 K": [334, 150, 39, -5], "600 K": [439, 245, 86, -7], "900 K": [458, 306, 127, -1]}, "seebeck_coefficient_by_axis_microvolt_per_K": {"a": {"300 K": [405, 219, 83, 20], "600 K": [515, 320, 147, 42], "900 K": [557, 380, 196, 65]}, "c": {"300 K": [421, 239, 136, 20], "600 K": [572, 378, 201, 39], "900 K": [599, 430, 238, 55]}}, "conductivity_over_relaxation_time_1e18_per_ohm_m_s": {"300 K": [0.077, 0.74, 5.9, 31], "600 K": [0.062, 0.61, 5.3, 30], "900 K": [0.053, 0.51, 4.7, 28]}, "conductivity_over_relaxation_time_by_axis_1e18_per_ohm_m_s": {"a": {"300 K": [0.11, 1.1, 8.4, 41], "600 K": [0.087, 0.86, 7.4, 39], "900 K": [0.073, 0.7, 6.3, 36]}, "c": {"300 K": [0.011, 0.1, 1.1, 12], "600 K": [0.012, 0.12, 1.3, 11], "900 K": [0.013, 0.12, 1.3, 10]}}, "undoped_seebeck_coefficient_microvolt_per_K": {"600 K": -157, "900 K": -125}, "undoped_seebeck_coefficient_with_scattering_by_density_of_states_microvolt_per_K": {"600 K": -495, "900 K": -356}, "undoped_seebeck_coefficient_by_axis_microvolt_per_K": {"a": {"600 K": -135, "900 K": -114}, "c": {"600 K": -390, "900 K": -225}}, "undoped_conductivity_over_relaxation_time_1e18_per_ohm_m_s": {"600 K": 0.0003, "900 K": 0.012}, "undoped_conductivity_over_relaxation_time_by_axis_1e18_per_ohm_m_s": {"a": {"600 K": 0.00041, "900 K": 0.017}, "c": {"600 K": 7.9e-05, "900 K": 0.0036}}, "undoped_carriers_of_each_sign_per_cm3": {"600 K": 2000000000000000.0, "900 K": 9.4e+16}, "fermi_level_below_the_valence_band_top_eV": {"300 K": [-0.05, 0.01, 0.12, 0.41], "600 K": [-0.18, -0.06, 0.1, 0.4], "900 K": [-0.33, -0.15, 0.05, 0.37]}, "conductivity_mass_in_electron_masses": {"300 K": [0.36, 0.38, 0.47, 0.9], "600 K": [0.45, 0.46, 0.53, 0.94], "900 K": [0.55, 0.55, 0.61, 1.0]}, "seebeck_mass_in_electron_masses": {"300 K": [0.51, 0.53, 0.65, 0.68], "600 K": [0.61, 0.61, 0.67, 0.69], "900 K": [0.66, 0.66, 0.69, 0.73]}, "highest_power_factor_over_relaxation_time_1e10_W_per_m_K2_s": {"300 K": 4.6, "600 K": 12, "900 K": 20}, "doping_at_that_power_factor_per_cm3": {"300 K": 6e+19, "600 K": 1e+20, "900 K": 2e+20}, "seebeck_coefficient_at_that_power_factor_microvolt_per_K": {"300 K": 113, "600 K": 144, "900 K": 156}, "gap_of_these_bands_eV": 0.96}, "ground_state": {"method": "r²SCAN+rVV10", "program": "dft", "energy_above_hull_meV_per_atom": 0, "magnetic_order": "none"}, "notes_on_the_results": {"notes": ["The undoped crystal's own electrons and holes change the coefficient by 10 μV/K or more up to 10¹⁸ per cm³ at 900 K, and the second set's often at heavier doping and lower temperature too. Those values hang on the gap, and on giving electrons and holes the same relaxation time. r²SCAN usually makes a gap too narrow. HSE06 gives these bands a gap of 1.11 eV.", "The bands have a gap of 0.96 eV, against a gap of 1.33 eV without spin–orbit coupling.", "Within 0.3 eV of their top, the valence bands have maxima at Γ (one valley) and at Γ (one valley, 0.13 eV lower).", "The sums count the calculated bands' states within 1.2 eV of the band edges, with BoltzTraP2's limit on the Fermi function's argument (fd._FD_XMAX) set to 60. For the second set, our script finds the mean squared velocity at each energy in bins of 0.005 meV, on up to eight randomly shifted k-meshes.", "BoltzTraP2 interpolated the bands from 189 k-points that symmetry leaves distinct, and misses further points near the edges by about 1 meV. The crystal's lattice planes lie up to 8.8 Å apart, so each k-point near a band edge was put on a line of 12 across the zone, at right angles to those planes. As a check, the sums were repeated with lines of half as many, and with a Fourier series that is smoother from one line to the next, each time with other random shifts. That changes the given tables of Seebeck coefficients and conductivities by 1% or less, with a coefficient's size taken as at least 86 μV/K and at most 500.", "The undoped values hang on the gap, and the coefficient above all on the assumption that electrons and holes have the same relaxation time. At 600 and 900 K they hold only for a perfect crystal, since a real one's defects can outnumber so few carriers. At 300 K so few carriers cross the gap that they aren't given."]}, "run_times": {"this_property": ["r²SCAN single point, 2 runs (7 atoms): 8 s (75 k-points) and 18 s (243 k-points) on 4 vCPUs (AMD EPYC).", "r²SCAN single point with band energies, 4 runs (7 atoms, 75 k-points): from 7 s (bands at 6 k-points) to 19 s (bands at 50 k-points) on 4 vCPUs, summing to 55 s.", "r²SCAN+SOC single point with band energies, 3 runs (7 atoms, 75 k-points): from 16 s (bands at 30 k-points) to 27 s (bands at 43 k-points) on 16 vCPUs (Intel Xeon), summing to 64 s.", "r²SCAN+SOC single point with band energies (7 atoms, 75 k-points, bands at 102 k-points): 4.4 min on 4 vCPUs (Intel Xeon).", "BoltzTraP2, band interpolation and Boltzmann transport, 3 runs (7 atoms, 18 bands): from 15 s to 16 s (both of those: 189 irreducible k-points) on 4 vCPUs (AMD EPYC), summing to 47 s.", "BoltzTraP2, band interpolation and search for valleys (7 atoms, 18 bands, 93 irreducible k-points): 2 s on 4 vCPUs (AMD EPYC).", "Together these used 43 vCPU-minutes."]}}